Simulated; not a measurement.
{"material": "amorphous SiO₂/largely crystalline HfO₂ with an oxide layer of 75% Mo and 25% Ta", "family": "dipole layers between amorphous silica and largely crystalline hafnia", "design": {"dopant": "Ta", "codopant": "Mo", "share": 75}, "added_cations_1e14_per_cm2": {"Mo": 5.44, "Ta": 1.81}, "method": "Learned potentials made this structure. NEP89 quenched the two films, and PET-MAD relaxed them, and then, with every mass set to 25 u, melted the middle of the stack at 5000 K, held it at 3200 K for 4.5 ps, cooled it to 1400 K in 9 ps and then to 100 K, and relaxed it. r²SCAN at 500 eV (PAW, Γ point, dipole correction) then relaxed it for up to 12 steps, towards 0.12 eV/Å. Atoms tagged 0 stayed where the potentials put them, and those tagged 2 moved as one body. The undoped stacks' and crystalline oxides' values were calculated beforehand in the DFT code, with the same PAW files. A threshold shift is the vacuum step of a blank, which is the same stack with a layer of HfO₂, less this stack's.", "check_against_measurements": "This method missed its check: for six elements, differences between mean shifts were 0.32 V off, where 0.25 was allowed and predicting no change gives 0.44. That supports a large change's direction, and not its size. The other quantities are unchecked. No measured shift was compared for Mo.", "limits": "There is no silicon channel, gate metal or fixed charge, and the layer was put at the interface by hand. The potentials have no explicit long-range electrostatics. PET-MAD's energies favour large dipoles more than r²SCAN's do, so it probably exaggerates differences between layers. The slab's free faces can set its gap. The melt's height is fixed by an assumed volume for each oxide, which the added thickness mostly repeats.", "note": "This is one small glass. Its step scatters from glass to glass by 0.6 to 1.2 V, depending on the layer, so only the mean of many is a prediction. A state's shares are as the DFT code divides it among the atoms, and another division would give other shares.", "zero_of_the_shifts": "The blank only adds HfO₂ to HfO₂, which should shift nothing, yet its vacuum step lies 0.26 ± 0.05 V from that of the stack with no layer, for an unknown cause. So the zero of these shifts is unsure by about that much, and those from the blank were mostly more negative than the measured ones.", "threshold_shift_of_all_cells_V": {"mean": -0.42, "standard_error": 0.08, "cells": 127, "mean_from_the_stack_with_no_layer": -0.156}, "r2SCAN": {"vacuum_step_hafnia_less_silica_eV": 0.34, "slab_gap_eV": 2.453, "highest_filled_state_shares": {"O": 0.95, "Si": 0.0, "Hf": 0.05, "Mo": 0.0, "Ta": 0.0}, "lowest_empty_state_shares": {"O": 0.39, "Si": 0.01, "Hf": 0.01, "Mo": 0.58, "Ta": 0.02}, "threshold_shift_V": -2.17, "largest_force_left_eV_per_angstrom": 0.094, "dopants": {"Mo": {"effective_coordination_number": 3.82, "oxygen_bond_angstrom": 1.783, "share_of_its_oxygens_on_Si": 0.09, "share_of_its_oxygens_on_Hf": 0.27}, "Ta": {"effective_coordination_number": 5.15, "oxygen_bond_angstrom": 1.937, "share_of_its_oxygens_on_Si": 0.09, "share_of_its_oxygens_on_Hf": 0.45}}, "Si_O_Si_bridges": 46, "oxygens_on_one_Si": 3, "O_O_bonds": 0}, "structure_from_the_learned_potentials": {"cell_angstrom": [10.5, 10.5, 30.0], "elements": "O O Si O O Si O O O O Si Si O Si O O Si Si Si O Si O O O Si Si O O O O Si Si O O O O Si O O O O O Si O Si Si O Si O O O O Si O O O O O O O O Si O Si Si Si O O Si O O O O O Hf O O O O O O Hf Hf Hf Hf O Hf Hf O O O O O O O Hf O Hf O O O O O O Hf O Hf Hf O O Hf O Hf O O O O O Hf Hf Hf O O Hf O O O Hf O O O Hf Hf O O Hf O O O O Hf Hf O O O O O O O O Mo O O O Mo O Ta Mo O O Mo O O O O Mo Ta O O Mo O O O O O", "tags": "1001110011011110011100101001010001101000000101000011000101100111111101012112212121111221111122222121122112221122212211111111222211122122121122221111111111111111111111111111111", "positions_angstrom": [[8.049, 6.38, 13.121], [4.109, 6.675, 7.15], [1.584, 4.051, 7.673], [7.799, 9.549, 9.808], [6.345, 5.745, 11.153], [1.491, 4.008, 10.889], [2.352, 7.379, 5.397], [8.678, 5.124, 7.29], [3.664, 1.506, 9.997], [8.721, 3.584, 9.344], [1.629, 8.667, 6.117], [7.875, 5.743, 11.657], [1.652, 7.056, 9.731], [1.25, 8.543, 9.326], [5.599, 0.667, 14.407], [1.655, 8.47, 7.744], [7.398, 9.168, 8.206], [3.422, 9.336, 11.099], [7.203, 0.566, 10.57], [2.699, 3.218, 11.58], [3.836, 0.393, 5.975], [2.869, 3.189, 7.205], [3.201, 7.831, 11.696], [0.127, 3.354, 7.509], [2.625, 6.541, 10.896], [7.943, 5.652, 5.926], [7.91, 9.407, 5.106], [10.189, 8.755, 9.761], [6.96, 10.434, 7.286], [4.48, 9.56, 9.841], [5.672, 6.67, 7.57], [6.789, 10.482, 5.665], [5.194, 10.15, 5.425], [2.02, 9.629, 10.268], [3.885, 10.258, 12.351], [5.534, 3.272, 6.331], [8.955, 8.353, 10.708], [0.074, 8.82, 5.629], [6.182, 8.06, 8.266], [6.534, 6.389, 6.238], [7.602, 4.289, 5.054], [2.514, 9.981, 5.723], [3.943, 3.288, 5.976], [4.857, 2.143, 12.398], [9.007, 8.393, 5.832], [5.188, 0.629, 12.858], [3.984, 0.674, 7.58], [2.973, 6.073, 6.144], [8.116, 2.613, 6.957], [3.692, 1.853, 5.221], [0.138, 3.149, 11.147], [1.708, 4.211, 9.296], [9.042, 3.619, 7.805], [3.614, 4.779, 5.322], [7.008, 1.477, 5.021], [3.915, 5.863, 10.217], [8.846, 6.849, 5.279], [1.653, 5.464, 11.636], [8.373, 4.204, 11.754], [8.65, 8.45, 7.43], [5.913, 5.393, 8.538], [4.566, 0.526, 9.104], [8.445, 1.562, 10.835], [9.06, 3.085, 10.825], [4.09, 2.631, 11.079], [5.341, 5.159, 10.05], [8.624, 6.771, 10.559], [5.118, 3.592, 10.283], [7.038, 2.917, 5.791], [6.138, 0.988, 9.421], [1.665, 5.462, 6.895], [5.91, 8.42, 12.613], [0.457, 5.96, 24.973], [6.351, 0.65, 19.392], [2.561, 4.194, 20.805], [8.097, 7.701, 22.964], [5.377, 0.706, 23.159], [9.204, 0.689, 19.468], [8.142, 2.449, 24.918], [3.986, 9.493, 21.305], [0.452, 2.46, 24.978], [10.43, 9.423, 19.505], [10.444, 5.969, 19.664], [10.411, 2.441, 19.689], [2.562, 7.697, 20.821], [0.45, 9.462, 24.979], [6.85, 4.2, 24.546], [7.84, 7.716, 20.872], [3.99, 2.457, 21.125], [1.466, 5.933, 21.09], [3.91, 7.751, 19.334], [1.939, 9.399, 17.882], [8.098, 4.198, 22.96], [8.142, 9.446, 24.924], [5.377, 4.205, 23.156], [1.599, 7.711, 24.55], [0.127, 0.708, 23.162], [2.568, 0.709, 20.833], [2.847, 7.717, 22.963], [1.446, 2.456, 21.121], [6.69, 9.423, 21.149], [8.097, 0.697, 22.966], [5.377, 7.709, 23.158], [9.219, 2.499, 21.33], [5.32, 2.439, 19.467], [0.125, 7.71, 23.163], [4.262, 2.456, 23.445], [6.848, 7.701, 24.549], [3.83, 7.932, 16.389], [1.448, 9.462, 20.941], [1.597, 0.71, 24.553], [8.147, 5.945, 24.919], [9.513, 2.455, 23.447], [9.831, 9.651, 17.376], [5.701, 2.454, 24.973], [2.893, 9.462, 24.923], [3.801, 0.516, 19.178], [9.252, 9.443, 21.304], [7.784, 4.2, 20.834], [5.275, 5.987, 19.608], [7.8, 0.674, 20.88], [5.862, 9.42, 17.281], [6.422, 7.735, 19.315], [5.266, 9.418, 19.659], [2.848, 4.208, 22.96], [2.898, 5.96, 24.914], [2.895, 2.464, 24.922], [9.515, 5.954, 23.447], [9.224, 7.722, 19.442], [7.854, 7.388, 16.978], [9.121, 4.187, 19.285], [9.511, 9.457, 23.45], [6.846, 0.7, 24.55], [1.185, 0.835, 19.208], [5.704, 5.954, 24.97], [4.265, 5.957, 23.441], [9.225, 5.914, 21.314], [0.127, 4.205, 23.162], [1.11, 4.168, 19.258], [5.493, 2.092, 17.377], [1.602, 4.208, 24.548], [4.26, 9.458, 23.448], [5.7, 9.454, 24.976], [2.848, 0.714, 22.966], [6.714, 2.444, 21.037], [5.474, 6.125, 17.498], [6.152, 7.188, 14.945], [1.207, 7.605, 15.889], [10.07, 5.862, 17.588], [3.849, 4.33, 19.122], [2.302, 7.722, 17.155], [3.986, 5.912, 21.258], [7.769, 0.964, 16.485], [1.199, 4.097, 16.294], [9.956, 4.228, 16.924], [8.682, 8.832, 12.186], [2.487, 0.675, 17.45], [7.286, 8.102, 13.542], [6.329, 4.203, 19.343], [1.172, 7.594, 19.216], [2.837, 4.238, 17.288], [3.858, 0.346, 16.288], [8.921, 4.323, 15.613], [6.508, 0.252, 11.952], [1.034, 1.036, 16.36], [9.616, 0.606, 16.41], [5.863, 0.636, 16.332], [6.713, 5.967, 21.084], [3.942, 4.265, 16.043], [6.213, 7.529, 16.714], [9.822, 2.443, 17.526], [7.602, 9.288, 14.725], [2.463, 5.957, 17.772], [2.765, 2.527, 17.89], [9.692, 0.27, 14.776]]}, "structure_after_r2SCAN": {"cell_angstrom": [10.5, 10.5, 30.0], "elements": "O O Si O O Si O O O O Si Si O Si O O Si Si Si O Si O O O Si Si O O O O Si Si O O O O Si O O O O O Si O Si Si O Si O O O O Si O O O O O O O O Si O Si Si Si O O Si O O O O O Hf O O O O O O Hf Hf Hf Hf O Hf Hf O O O O O O O Hf O Hf O O O O O O Hf O Hf Hf O O Hf O Hf O O O O O Hf Hf Hf O O Hf O O O Hf O O O Hf Hf O O Hf O O O O Hf Hf O O O O O O O O Mo O O O Mo O Ta Mo O O Mo O O O O Mo Ta O O Mo O O O O O", "tags": "1001110011011110011100101001010001101000000101000011000101100111111101012112212121111221111122222121122112221122212211111111222211122122121122221111111111111111111111111111111", "positions_angstrom": [[8.073, 6.284, 13.052], [4.109, 6.675, 7.15], [1.584, 4.051, 7.673], [7.794, 9.512, 9.791], [6.363, 5.486, 11.146], [1.479, 3.955, 10.873], [2.352, 7.379, 5.397], [8.678, 5.124, 7.29], [3.571, 1.413, 9.974], [8.707, 3.53, 9.337], [1.629, 8.667, 6.117], [7.893, 5.607, 11.618], [1.673, 7.012, 9.696], [1.224, 8.495, 9.325], [5.547, 0.744, 14.332], [1.655, 8.47, 7.744], [7.398, 9.168, 8.206], [3.359, 9.297, 11.104], [7.171, 0.472, 10.578], [2.688, 3.171, 11.566], [3.836, 0.393, 5.975], [2.869, 3.189, 7.205], [3.097, 7.813, 11.725], [0.127, 3.354, 7.509], [2.597, 6.506, 10.909], [7.943, 5.652, 5.926], [7.91, 9.407, 5.106], [10.155, 8.65, 9.761], [6.96, 10.434, 7.286], [4.396, 9.478, 9.813], [5.672, 6.67, 7.57], [6.789, 10.482, 5.665], [5.194, 10.15, 5.425], [1.952, 9.595, 10.279], [3.869, 10.234, 12.323], [5.534, 3.272, 6.331], [8.928, 8.232, 10.709], [0.074, 8.82, 5.629], [6.182, 8.06, 8.266], [6.534, 6.389, 6.238], [7.602, 4.289, 5.054], [2.514, 9.981, 5.723], [3.943, 3.288, 5.976], [4.933, 2.116, 12.227], [9.007, 8.393, 5.832], [5.172, 0.624, 12.8], [3.984, 0.674, 7.58], [2.973, 6.073, 6.144], [8.116, 2.613, 6.957], [3.692, 1.853, 5.221], [0.156, 3.035, 11.063], [1.729, 4.196, 9.286], [9.042, 3.619, 7.805], [3.614, 4.779, 5.322], [7.008, 1.477, 5.021], [3.935, 5.882, 10.272], [8.846, 6.849, 5.279], [1.609, 5.413, 11.606], [8.442, 4.094, 11.77], [8.65, 8.45, 7.43], [5.913, 5.393, 8.538], [4.518, 0.453, 9.111], [8.408, 1.483, 10.816], [9.066, 2.984, 10.802], [4.044, 2.581, 10.984], [5.306, 5.096, 10.019], [8.593, 6.653, 10.5], [4.965, 3.535, 10.07], [7.038, 2.917, 5.791], [6.083, 0.905, 9.448], [1.665, 5.462, 6.895], [5.846, 8.063, 12.265], [0.601, 5.108, 24.651], [6.493, -0.156, 19.135], [2.716, 3.344, 20.502], [8.241, 6.849, 22.642], [5.521, -0.146, 22.838], [9.37, -0.158, 19.177], [8.286, 1.598, 24.597], [4.135, 8.644, 20.983], [0.596, 1.608, 24.656], [10.588, 8.578, 19.208], [10.624, 5.135, 19.352], [10.594, 1.572, 19.38], [2.737, 6.852, 20.515], [0.594, 8.611, 24.658], [6.994, 3.349, 24.224], [7.993, 6.875, 20.542], [4.135, 1.598, 20.839], [1.62, 5.089, 20.773], [4.077, 6.906, 19.021], [2.076, 8.548, 17.551], [8.242, 3.347, 22.639], [8.286, 8.594, 24.603], [5.521, 3.354, 22.834], [1.743, 6.859, 24.228], [0.271, -0.144, 22.84], [2.728, -0.152, 20.527], [2.991, 6.865, 22.642], [1.602, 1.6, 20.807], [6.842, 8.554, 20.805], [8.241, -0.154, 22.644], [5.521, 6.857, 22.836], [9.37, 1.691, 20.988], [5.471, 1.632, 19.211], [0.269, 6.859, 22.842], [4.406, 1.604, 23.123], [6.992, 6.849, 24.227], [3.998, 7.078, 16.194], [1.6, 8.604, 20.629], [1.741, -0.141, 24.232], [8.291, 5.093, 24.597], [9.657, 1.603, 23.126], [9.982, 8.785, 17.109], [5.845, 1.602, 24.651], [3.037, 8.61, 24.602], [3.952, -0.344, 18.871], [9.395, 8.591, 20.985], [7.952, 3.37, 20.506], [5.418, 5.129, 19.267], [7.948, -0.161, 20.572], [6.041, 8.666, 17.077], [6.593, 6.898, 18.889], [5.425, 8.601, 19.323], [2.992, 3.357, 22.638], [3.042, 5.109, 24.592], [3.039, 1.612, 24.6], [9.659, 5.103, 23.125], [9.394, 6.87, 19.133], [8.034, 6.631, 16.515], [9.28, 3.352, 18.87], [9.655, 8.606, 23.129], [6.99, -0.151, 24.229], [1.356, -0.022, 18.894], [5.848, 5.102, 24.648], [4.409, 5.106, 23.12], [9.373, 5.038, 20.973], [0.271, 3.354, 22.84], [1.276, 3.313, 18.938], [5.659, 1.346, 17.149], [1.746, 3.356, 24.226], [4.404, 8.606, 23.127], [5.844, 8.602, 24.655], [2.992, -0.137, 22.645], [6.871, 1.633, 20.759], [5.718, 5.279, 17.155], [6.142, 6.854, 14.705], [1.402, 6.683, 15.592], [10.256, 5.068, 17.283], [4.008, 3.448, 18.836], [2.446, 6.844, 16.898], [4.141, 5.065, 20.93], [7.966, 0.204, 16.404], [1.286, 3.263, 16.031], [10.028, 3.393, 16.753], [8.57, 8.716, 12.154], [2.66, -0.194, 17.136], [7.072, 7.891, 13.408], [6.508, 3.372, 19.035], [1.354, 6.748, 18.892], [2.912, 3.37, 16.974], [4.081, -0.554, 16.018], [8.949, 3.431, 15.477], [6.476, 0.097, 11.942], [1.206, 0.138, 16.025], [9.769, -0.236, 16.184], [6.036, -0.042, 16.048], [6.855, 5.152, 20.733], [4.012, 3.44, 15.723], [6.373, 6.816, 16.563], [10.07, 1.569, 17.26], [7.075, 9.228, 14.522], [2.667, 5.091, 17.527], [2.959, 1.652, 17.551], [9.701, -0.634, 14.556]]}, "run_times": ["melt and quench of 2 cells with the learned potential PET-MAD, 64 runs (175 atoms): 2,414 to 6,155 s each on 4 vCPUs (AMD EPYC, Intel Xeon).", "r²SCAN relaxation, 128 runs (175 atoms): 132 to 1,248 s each on 16 vCPUs (AMD EPYC, Intel Xeon).", "HSE06 single point, 4 runs (175 atoms): 655 to 1,782 s each on 16 vCPUs (AMD EPYC, Intel Xeon)."]}